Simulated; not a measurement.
{"formula": "SrCoF4", "space_group": "Ama2", "property": "magnetic ground state among collinear orders", "method": {"name": "r²SCAN+U (U = 2.3 eV on Co)", "program": "dft", "known_error": "On oxides and halides with a U in our tests, it told rightly whether a magnet has a net moment or is an antiferromagnet in 158 of 184, missed measured ordered moments by 0.3 μB on average, and gave an order to 10 of 11 that really have none. Its competing phases and elements may have used any of our builds. Put on one zero, their energies agreed within 0.13 meV per atom in nine of ten, but about one magnetic run in fifty ended in another state."}, "notes": ["The moments are spins alone, and a site's is that within a sphere whose radius is about 0.4 of its atom's shortest bond.", "In our tests on five chlorides and bromides, the gap in r²SCAN with a U was up to 1.5 eV too narrow. We have tested no fluoride, whose gap may be several eV too narrow.", "With a U, an order of the d orbitals can distort a crystal far more than it really does."], "caution": "Some of these results are doubtful; see the notes after them.", "values": {"magnetic_order": "antiferromagnetic", "kind_of_order_is_decided_in_this_method": true, "net_moment_μB_per_formula_unit": 0.0, "site_moments_μB": {"Co": [2.6, -2.6]}, "list_of_orders": [{"order": "the ground state's order (spins opposed in all of the Co–Co pairs at 3.93 Å, all at 4.11 Å and half at 5.84 Å)", "energy_meV_per_magnetic_atom": -35}, {"order": "spins opposed in half of the Co–Co pairs at 3.93 Å, all at 4.11 Å and half at 5.84 Å", "energy_meV_per_magnetic_atom": -25}, {"order": "spins opposed in all of the Co–Co pairs at 3.93 Å, none at 4.11 Å and none at 5.84 Å", "energy_meV_per_magnetic_atom": -21}, {"order": "spins opposed in all of the Co–Co pairs at 3.93 Å, none at 4.11 Å and all at 5.84 Å", "energy_meV_per_magnetic_atom": -21}, {"order": "parallel spins", "energy_meV_per_magnetic_atom": 0}]}, "structure": {"cell": {"a": 5.553, "b": 14.945, "c": 4.109}, "sites": [["Sr", "4b", 0.25, 0.1683, 0], ["Co", "4b", 0.25, 0.4072, 0.0091], ["F", "4a", 0, 0, 0.5327], ["F", "4b", 0.25, 0.3926, 0.5112], ["F", "8c", 0.0064, 0.1899, 0.5018]], "relaxed_in": "r²SCAN+U (U = 2.3 eV on Co)", "starting_structure": "a calculated one from the Alexandria database"}, "ground_state": {"method": "r²SCAN+U", "program": "dft", "energy_above_hull_meV_per_atom": 70}, "notes_on_the_results": {"notes": ["By their coarse meshes of k-points, the list's energies can be several meV off.", "The crystal's relaxation began in space group Cmcm with 12 atoms in the primitive cell, and didn't keep that symmetry.", "Another structure of this formula, one built by analogy with a form of BaCoF₄, in space group Cmc2_1, lies 42 meV per atom below the crystal.", "Spins are opposed in all of the Co–Co pairs at 3.92 Å and in all at 4.11 Å. The pairs that F bridges at over 140° are Co–F–Co at 3.92 Å (174°) and 4.11 Å (168°), all opposed.", "This is the lowest state found from nine collinear starts. The list's distances and energies, per Co, are from rougher runs with fewer k-points, on the structure relaxed from parallel spins. With the two compared states relaxed and with the full k-points, this state lies 35 meV per Co below parallel spins. The list leaves out further states, from −15.0 up.", "The electrons with a U may settle in several states, and this is the lowest that a search found in this cell. The orbitals with a U have less symmetry than the starting structure, and the atoms were free to follow."]}}